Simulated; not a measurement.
{"subject": "a clean grain boundary", "material": "Ru (hcp)", "boundary": "(43-73) twin boundary", "method": "Plane-wave PAW DFT in our DFT code, at 0 K, without vibrations or spin–orbit coupling. The cell is a periodic bicrystal of 124 atoms, with two equivalent boundaries about 12 Å apart. r²SCAN relaxed its atoms (to 0.01 eV/Å, from a shaken start in place of the program's test for saddles) and its third vector, with the other two held at r²SCAN's bulk lattice. The boundary's energy is the bicrystal's excess over the perfect crystal, on the same k-points in the plane. The work of separation is the energy to part one boundary into two faces in the same repeat, so it has no plastic work and no larger reconstruction. The faces are as the cut leaves them, and may keep part of the boundary. r²SCAN relaxed the faces on a coarser mesh, and their energy is on the bicrystal's. The values in PBEsol and RPBE are single points on r²SCAN's structures, scaled evenly to each method's own bulk volume. The bicrystal's mesh has 46 k-points, a Gaussian smearing of 0.15 eV is extrapolated to none, and the smooth cutoff's middle is 450 eV in r²SCAN, 450 eV in PBEsol and 450 eV in RPBE. The search for lower electronic states was on for these energies.", "search": "Potentials only proposed the structures. 7,689 trials, many with annealing, varied the grains' slide and the boundary's number of atoms, in one coincidence cell alone. Most ran on the learned potential NEP89, and the learned potential PET-MAD ranked the best. The first two searches, which were independent, ended on the same energy. r²SCAN relaxed 3 candidates, and this is the lowest that ended soundly, or the simplest within 0.003 J/m² plus 0.7% of it. The cut is the weakest that the potential found among 126 flat and wavy ones, with the two weakest compared in r²SCAN.", "lab_check": "This sort missed its lab check, of clean boundaries in metals. The median of three of our higher-energy boundaries stood for a polycrystal. The energies were measured hot, and ours are at 0 K. Works of separation are unchecked.", "our_tests": "These are of samples from all our crystals. Of 62 boundaries searched again, about three times as long and from other seeds, 4 fell by 3 to 5% in energy and no other by over 1%. In 30, grains 1.7 times as thick changed the energy by 1.3% on average (at most 6.5%), and the excess volume by 0.03 Å (10% of its mean). Relaxing 13 again, with no symmetry and the program's own tolerances and test for saddles, left 12 within 0.5%, while one grain of the other transformed. On six, VASP's r²SCAN was within 3% of our DFT code's in the work of separation, and in the energy within 4%, or 0.003 J/m² for a twin of 0.02.", "doubts": ["Some of these results are doubtful; see the notes after them."], "geometry": {"relation": "The upper grain is the lower one turned by 180° about the boundary's normal.", "disorientation_deg": 32, "lower_grain's_directions": {"x": "[-12-1-3]"}, "r²SCAN_lattice_constants_A": [2.704, 2.704, 4.262], "in_series": ["twins by 180° about the boundary's normal"]}, "boundary_energy_J_m2": {"r²SCAN": 2.023, "PBEsol": 2.139, "RPBE": 1.842}, "work_of_separation_J_m2": {"r²SCAN": 5.16, "PBEsol": 5.56, "RPBE": 4.32}, "agreement": "The methods agree on the sign of the boundary's energy, and span 15% of r²SCAN's value. The methods agree on the sign of the work of separation, and span 24% of r²SCAN's value.", "r²SCAN_plain_faces": {"about": "r²SCAN relaxed the perfect crystal's slab, 14 Å thick or more and in its smallest repeat, at the flat cut on this plane that the potential found weakest. Where the grains' planes differ, it's the mean of their two slabs. The work to those faces is the work of that cleaving less the boundary's energy.", "work_of_cleaving_the_perfect_crystal_J_m2": 7.13, "work_of_separation_to_those_faces_J_m2": 5.11}, "r²SCAN_form": {"about": "A bond joins atoms within 3.24 Å. An atom is disturbed if its nearest shells, of twelve or more atoms, lie, as a root mean square, over a tenth of the shortest bond from their places in either grain. A hole's radius is the distance from its middle to the nearest nucleus. Counts are for one boundary.", "excess_volume_A3_per_A2": 0.23, "repeat_in_coincidence_cells": 1, "repeat's_area_A2": 72.6, "the_boundary's_plane_is": "no mirror or glide plane", "disturbed_atoms_per_nm2": 30.3, "net_bonds_missing_per_nm2": 17.9, "bonds_cut_in_separation_per_nm2": 48.2, "shortest_distances_A": {"bicrystal": {"Ru–Ru": 2.37}, "bulk": {"Ru–Ru": 2.64}}, "roomiest_hole's_radius_A": {"bicrystal": 2.16, "bulk": 1.89}}, "r²SCAN_sites": {"about": "The 12 most disturbed of the boundary's unlike sites, and then the bulk's.", "columns": ["element", "height_over_the_boundary_A", "in_each_repeat", "bonds", "shortest_bond_A", "mean_bond_A", "voronoi_volume_A3", "bader_charge_e"], "rows": [["Ru", 0.08, 1, 10, 2.48, 2.63, 14.4, 0.01], ["Ru", 0.91, 1, 10, 2.51, 2.65, 14.6, -0.05], ["Ru", -0.51, 1, 11, 2.51, 2.78, 15.7, -0.01], ["Ru", 0.84, 1, 10, 2.37, 2.59, 13.4, -0.01], ["Ru", -1.44, 1, 10, 2.37, 2.59, 13.8, 0.0], ["Ru", 0.16, 1, 10, 2.45, 2.7, 14.7, 0.0], ["Ru", 1.01, 1, 12, 2.65, 2.76, 14.9, -0.05], ["Ru", 0.18, 1, 11, 2.4, 2.66, 13.5, 0.02], ["Ru", 0.95, 1, 12, 2.59, 2.68, 13.6, -0.04], ["Ru", -1.19, 1, 10, 2.6, 2.73, 16.1, 0.02], ["Ru", -0.31, 1, 12, 2.51, 2.67, 13.3, -0.01], ["Ru", -2.18, 1, 11, 2.6, 2.7, 14.9, -0.01], ["Ru", "bulk", null, 12, 2.64, 2.67, 13.5, 0.0]]}, "r²SCAN_other_forms": [{"repeat_in_coincidence_cells": 1, "boundary_energy_J_m2": 2.061, "excess_volume_A3_per_A2": 0.24}, {"repeat_in_coincidence_cells": 1, "boundary_energy_J_m2": 2.102, "excess_volume_A3_per_A2": 0.18}], "r²SCAN_structure": {"about": "The relaxed bicrystal, in Cartesian Å. One boundary lies at z = 11.75, and the other at about 0.", "cell": [[5.048, 0.0, 0.0], [-2.128, 14.39, 0.0], [0.0, 0.0, 23.5]], "atoms": ["Ru 1.25 5.91 0.08", "Ru -0.34 11.39 0.16", "Ru 3.94 1.24 0.18", "Ru 3.72 5.57 0.84", "Ru 2.71 7.89 0.91", "Ru 1.47 1.46 0.95", "Ru 2.22 11.70 1.01", "Ru 0.52 3.81 1.50", "Ru 0.16 7.59 1.64", "Ru 1.12 13.98 1.78", "Ru -0.99 9.90 1.99", "Ru 3.02 3.40 2.18", "Ru -1.37 13.60 2.33", "Ru 1.88 5.72 2.61", "Ru 1.59 9.52 2.64", "Ru 4.73 1.57 2.88", "Ru 0.45 11.83 3.10", "Ru -0.61 5.36 3.30", "Ru 3.35 7.74 3.54", "Ru 2.21 1.23 3.56", "Ru 2.98 11.50 3.76", "Ru 1.18 3.59 4.06", "Ru 0.82 7.38 4.26", "Ru 1.91 13.86 4.29", "Ru -0.26 9.74 4.56", "Ru 3.70 3.22 4.76", "Ru -0.63 13.49 4.94", "Ru 2.61 5.59 5.18", "Ru 2.26 9.35 5.25", "Ru 0.44 1.46 5.49", "Ru 1.17 11.73 5.68", "Ru 0.09 5.19 5.87", "Ru 2.95 1.09 6.16", "Ru -0.98 7.56 6.17", "Ru -1.35 11.35 6.36", "Ru 1.88 3.45 6.67", "Ru 2.63 13.73 6.88", "Ru 1.55 7.18 6.92", "Ru 0.46 9.57 7.13", "Ru 4.41 3.07 7.35", "Ru 0.10 13.35 7.53", "Ru 2.99 9.23 7.78", "Ru 3.33 5.40 7.81", "Ru 1.16 1.33 8.13", "Ru 1.89 11.57 8.27", "Ru 0.81 5.04 8.56", "Ru -0.30 7.41 8.75", "Ru 3.68 0.93 8.79", "Ru -0.61 11.18 8.90", "Ru 2.65 3.29 9.32", "Ru -1.71 13.53 9.47", "Ru 2.25 7.04 9.57", "Ru 1.19 9.41 9.59", "Ru 0.11 2.95 10.07", "Ru 0.83 13.14 10.11", "Ru 3.68 9.07 10.31", "Ru 4.07 5.31 10.56", "Ru 1.84 1.06 10.77", "Ru 2.66 11.40 10.78", "Ru 1.58 4.96 11.24", "Ru 4.40 0.69 11.40", "Ru 0.26 10.91 11.44", "Ru 1.67 8.48 11.83", "Ru 3.26 3.00 11.91", "Ru -1.02 13.15 11.93", "Ru -0.80 8.82 12.59", "Ru 0.21 6.50 12.66", "Ru 1.45 12.93 12.70", "Ru 0.70 2.69 12.76", "Ru 2.40 10.58 13.25", "Ru 2.76 6.80 13.39", "Ru 1.80 0.41 13.53", "Ru 3.91 4.49 13.74", "Ru -0.10 10.99 13.93", "Ru 4.29 0.79 14.08", "Ru 1.04 8.67 14.36", "Ru 1.33 4.87 14.39", "Ru -1.81 12.82 14.63", "Ru 2.47 2.56 14.85", "Ru 3.53 9.03 15.05", "Ru -0.43 6.65 15.29", "Ru 0.71 13.16 15.31", "Ru -0.06 2.89 15.51", "Ru 1.74 10.80 15.81", "Ru 2.10 7.01 16.01", "Ru 1.01 0.53 16.04", "Ru 3.18 4.65 16.31", "Ru -0.78 11.17 16.51", "Ru 3.55 0.90 16.69", "Ru 0.31 8.80 16.93", "Ru 0.65 5.04 17.00", "Ru 2.48 12.93 17.24", "Ru 1.75 2.66 17.43", "Ru 2.83 9.20 17.62", "Ru -0.03 13.30 17.91", "Ru 3.89 6.83 17.92", "Ru 4.27 3.04 18.11", "Ru 1.04 10.94 18.42", "Ru 0.29 0.66 18.63", "Ru 1.37 7.21 18.67", "Ru 2.46 4.82 18.88", "Ru -1.49 11.32 19.10", "Ru 2.82 1.04 19.28", "Ru -0.07 5.16 19.53", "Ru -0.41 8.99 19.56", "Ru 1.76 13.06 19.88", "Ru 1.03 2.82 20.02", "Ru 2.11 9.35 20.31", "Ru 3.22 6.98 20.50", "Ru -0.76 13.46 20.54", "Ru 3.53 3.21 20.65", "Ru 0.27 11.10 21.07", "Ru 4.63 0.86 21.22", "Ru 0.67 7.35 21.32", "Ru 1.73 4.98 21.34", "Ru 2.81 11.44 21.82", "Ru 2.09 1.25 21.86", "Ru -0.76 5.32 22.06", "Ru -1.15 9.08 22.31", "Ru 1.08 13.33 22.52", "Ru 0.26 2.99 22.53", "Ru 1.34 9.43 22.99", "Ru -1.48 13.70 23.15", "Ru 2.66 3.48 23.19"]}, "notes_on_the_results": {"doubts": ["Few or none of the search's random starts led straight to this form, so a lower one may well exist.", "The grains are distorted even in their middles (an atom's neighbours lie up to 0.14 Å from their places), so the two boundaries interact. ", "Its other forms may differ from it only in their grains' thickness.", "In r²SCAN the cleaved cell is spin-polarised."]}, "run_times": ["search for the boundary's low forms, on the learned potential NEP89 (in LAMMPS) and the learned potential PET-MAD, 4 runs: 1,312 to 1,778 s each on 16 vCPUs (AMD EPYC).", "r²SCAN relaxation of the bulk, in our DFT code (2 atoms): 21 s on 16 vCPUs (AMD EPYC).", "r²SCAN relaxation of one form of the boundary, with single points of it and of the perfect crystal, in our DFT code, 3 runs (122 to 124 atoms): 601 to 865 s each on 16 vCPUs (AMD EPYC).", "r²SCAN single points of the bicrystal and the perfect crystal, in our DFT code, 3 runs (122 to 124 atoms): 847 to 2,729 s each on 32 vCPUs (AMD EPYC, Intel Xeon).", "search for the weakest cut, on the learned potential PET-MAD (124 atoms): 236 s on 16 vCPUs (AMD EPYC).", "r²SCAN relaxation and single point of the cleaved cell, in our DFT code, 2 runs (124 atoms): 10,726 to 10,997 s each on 32 vCPUs (AMD EPYC).", "PBEsol relaxation of the bulk, in our DFT code (2 atoms): 17 s on 16 vCPUs (AMD EPYC).", "PBEsol single points of the bicrystal and the perfect crystal, in our DFT code (124 atoms): 4,705 s on 16 vCPUs (Intel Xeon).", "PBEsol single point of the cleaved cell, in our DFT code (124 atoms): 884 s on 32 vCPUs (Intel Xeon).", "RPBE relaxation of the bulk, in our DFT code (2 atoms): 17 s on 16 vCPUs (AMD EPYC).", "RPBE single points of the bicrystal and the perfect crystal, in our DFT code (124 atoms): 919 s on 16 vCPUs (AMD EPYC).", "RPBE single point of the cleaved cell, in our DFT code (124 atoms): 1,207 s on 32 vCPUs (Intel Xeon).", "search for the perfect crystal's weakest flat cut, on the learned potential PET-MAD (76 atoms): 45 s on 8 vCPUs (AMD EPYC).", "r²SCAN relaxation and single point of the cleaved cell, in our DFT code (76 atoms): 14,353 s on 16 vCPUs (Intel Xeon)."]}